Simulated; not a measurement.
{"formula": "Mg5Rh2", "space_group": "R-3m", "property": "optical response and colour of a metal", "method": {"name": "r²SCAN", "program": "dft", "known_error": "In our tests on 21 metals, its reflectance near 633 nm missed the measured one by 4 percentage points in the median, but by 19 to 28 in copper, TiN and AuAl₂, and in an earlier test by 38 in VN."}, "notes": ["The spectrum is that of independent particles, without local fields or spin–orbit coupling. The free electrons' damping isn't calculated, but taken as 0.1 eV. The transitions between bands are smeared by 0.1 eV, and their lifetimes, which would smooth peaks and dips, are left out.", "A reflectance is a flat surface's at normal incidence, and the colour is that of its mirror reflection in daylight. They and ε are means over polarisations. The film is free-standing and has that mean ε, and the sunlight is AM1.5G. The sphere is far smaller than the wavelength, and a value for a range is a mean over photon energy. The dip is the lowest clear local minimum from 390 to 750 nm, and its place is only rough.", "The lowest plasmon is taken as the first energy at which ε₁ rises through zero with an ε₂ under 2, or under 5 if that zero is sharp. The strongest peak of energy loss can lie far higher. Over 8 eV ε₁ often grazes zero, so the plasmon can be many eV wide, and another zero could have counted. Its energy hasn't been tested against measurement."], "values": {"unscreened_plasma_energy_of_free_electrons_eV": 4.86, "least_unscreened_plasma_energy_over_polarisations_eV": 4.28, "polarisation_of_plasmon_and_onset": "across c", "lowest_plasmon_eV": 13.12, "interband_onset_eV": null, "reflectance_percent": {"450 nm": 49, "550 nm": 53, "633 nm": 59, "650 nm": 60}, "permittivity_at_633_nm": {"ε1": -6.4, "ε2": 15}, "dip_in_reflectance": {"wavelength_nm": 480, "reflectance_percent": 48}, "interband_ε2": {"0.5 eV": 28, "0.75 eV": 53, "1 eV": 30, "1.25 eV": 27, "1.5 eV": 22, "2 eV": 14, "3 eV": 12, "5 eV": 4.0}, "plasmonic_quality_−ε1/ε2_at_633_nm": 0.44, "colour_CIELAB": {"L*": 78, "a*": 4, "b*": 5, "C*": 6}, "sunlight_absorbed_by_an_opaque_piece_percent": 39, "daylight_through_a_10_nm_film_percent": 33, "width_of_hyperbolic_range_eV": 0.0, "absorption_of_a_small_sphere_in_water_um2_per_um3": {"400 to 700 nm": 21, "700 to 1350 nm": 5.6}, "mean_interband_ε2_from_800_to_2500_nm": 35}, "structure": {"cell": {"a": 4.542, "c": 20.307}, "sites": [["Mg", "3a", 0, 0, 0], ["Mg", "6c", 0, 0, 0.1401], ["Mg", "6c", 0, 0, 0.4064], ["Rh", "6c", 0, 0, 0.2738]], "relaxed_in": "r²SCAN", "starting_structure": "a calculated one from the Alexandria database"}, "ground_state": {"method": "r²SCAN", "program": "dft", "energy_above_hull_meV_per_atom": 0, "magnetic_order": "none"}, "notes_on_the_results": {"notes": ["The free electrons' plasma energy is 4.86 eV (5.1 across c and 4.3 along c). The plasmon is given for light polarised across c, where the crystal conducts best. With the transitions between bands, the lowest plasmon lies at 13.12 eV, where that polarisation's ε₁ rises through zero and ε₂, with the free electrons' part, is 0.78.", "Up to 8 eV, the mean ε₂ of the transitions between bands has a local peak of 61 at 0.7 eV. For light polarised across c, the ε₂ of the transitions between bands is already over 1 at 0.3 eV, the lowest energy that is looked at, so no onset is given. A clear window, in which it stays under 1 just above the plasmon, is looked for only where the plasmon lies under 5 eV.", "At 633 nm, depending on the polarisation, it reflects 62% across c and 53% along c, a contrast of 9 points.", "The absorption of a small sphere of it in water has no strong, clear peak between 0.5 and 5 eV, but rises to 128 μm² per μm³ by 5 eV. The sphere's plasmon needs ε₁ near −3.5 and a small ε₂.", "From 2.45 eV to 3.00 eV, ε₁ is negative for one polarisation and positive for another, and that is the widest of several such stretches. But to count as hyperbolic it has to be larger in size than ε₂ in both, and no such range is 0.05 eV wide. Within that stretch it comes nearest at 2.80 eV, where ε is −3.3 + 12i across c and 1.4 + 13i along c."]}, "run_times": {"this_property": ["r²SCAN single point with independent-particle optics (7 atoms, 500 k-points, 90 bands, k·p interpolation between the k-points): 49 s on 4 vCPUs (AMD EPYC)."]}}